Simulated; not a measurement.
{"formula": "La3ZnGaSe7", "space_group": "P6_3", "property": "point defect", "of": {"defect": "interstitial H"}, "method": {"name": "r²SCAN+rVV10 supercell at one k-point, searched from several starting structures in PBEsol, corrected for its size, and set against HSE06's band edges", "program": "VASP 6.6.1, with our DFT code for the band edges and the permittivity, and pydefect 0.10.1 for the correction", "known_error": "Hydrogen's levels were 0.07 eV from measured ones on average in eight semiconductors; formation energies were 0.5 eV off for Schottky and Frenkel pairs, nearly all in halides, and a like calculation of neutral oxygen vacancies was 0.8 eV off."}, "notes": ["Charges from +1 to −1 were calculated, in a supercell of 48 atoms whose images lie 10.6 Å apart. There, at one mean-value k-point, away from Γ, VASP relaxed eleven defect structures with PBEsol, and then, with r²SCAN+rVV10, the best at each charge that the defect held. A relaxation stops, often at its first step in the second functional, once it is predicted to gain under 4 meV more in the first or 8 meV in the second, and that gain is counted. One that runs out of steps may have up to 50 meV left. The size correction (after Kumagai and Oba) uses a static permittivity of 15.5 to 16.6 by axis.", "H₂ is taken as no richer than at 1000 K and 1 bar, and all else is at 0 K.", "Only its likeliest places were calculated, so a lower one may have been missed. Only the nearest neighbours are listed, so longer bonds may be left out. HSE06 often makes so wide a gap too narrow, by a few tenths of an eV or, in the widest, by over 2 eV, so levels may lie further from one edge or both than is given, and one just inside the true gap may be missed. The edges' error also passes into the formation energies of charged states, and of those with a shallow or localised carrier.", "The remaining notes are on the crystal's structure and ground state.", "The gap in r²SCAN+rVV10 is typically 20 to 30% too narrow, by our tests."], "caution": "Some of these results are doubtful; see the notes after them.", "structure": {"cell": {"a": 10.616, "c": 6.366}, "sites": [["La", "6c", 0.1458, 0.3744, 0], ["Zn", "2a", 0, 0, 0.4359], ["Ga", "2b", "1/3", "2/3", 0.5872], ["Se", "2b", "1/3", "2/3", 0.2146], ["Se", "6c", 0.0934, 0.5736, 0.7328], ["Se", "6c", 0.1007, 0.2547, 0.4677]], "relaxed_in": "r²SCAN+rVV10", "starting_structure": "a guess, made by putting other elements into another crystal's structure, and relaxing or resizing it with learned potentials"}, "values": {"host_band_gap_eV": 2.45, "stable_charges": [1, -1], "further_charges_may_be_stable": true, "transition_levels": [{"charges": "+1/-1", "above_valence_band_eV": 0.99, "below_conduction_band_eV": 1.46}], "formation_energy_with_fermi_level_at_valence_band_top_eV": {"+1": 0.72, "-1": 2.7}, "formation_energy_with_fermi_level_in_mid_gap_eV": 1.47, "growth_for_these_energies": {"favours_the_defect": "most", "chemical_potentials_from_elements_at_0_K_eV": {"H": -0.71}, "in_equilibrium_with": ["H₂ gas at 1000 K and 1 bar"]}}, "ground_state": {"method": "r²SCAN+rVV10", "program": "our DFT code", "energy_above_hull_meV_per_atom": 0, "magnetic_order": "none"}, "notes_on_the_results": {"notes": ["Aligned by the mean electrostatic potential, HSE06's valence-band top lies 0.23 eV below r²SCAN+rVV10's, and its conduction-band bottom 0.21 eV above r²SCAN+rVV10's, whose gap is 2.01 eV with the supercell's settings. Unless it is said below, a deep level stays put while those edges move, so its depth changes by that edge's shift.", "The level (+1/−1) is where those two charges cross, but the charge 0 may be stable between them, since the search for a trapped hole found only one that has at most a quarter of its orbital on any one atom, and whose depth this method can't give. Such a carrier can still be a small polaron that one atom shares with its neighbours. By r²SCAN or r²SCAN+rVV10, with the self-interaction taken out, most that we examined had over two thirds of their orbital on seven atoms. The charge of +1 may not be stable at all, since the state at a charge of 0 may lie lower.", "At a charge of +1, it has 1 Se at 1.54 Å. At a charge of −1, it has 2 Zn at 1.61 to 1.64 Å.", "Much of the conduction-band bottom lies on La, whose 4f levels r²SCAN+rVV10 misplaces, so the defect's levels are less sure than usual.", "These further numbers aren't settled. A state at a charge of 0 isn't counted, since a carrier might trap itself more deeply. If it is counted, then by r²SCAN+rVV10's own states, at +1, 0 and −1, the metastable (0/−1) lies 0.29 eV above the valence-band top. At a charge of 0 the search for a trapped hole found one that is bound by 0.41 eV, but only 19% of it lies on its leading atom. The distortion that traps the hole costs 0.57 eV, so that its light would peak at 1.48 eV."]}, "run_times": {"this_property": ["Our DFT code, r²SCAN single point (24 atoms, 36 k-points): 31 s on 4 vCPUs (AMD EPYC).", "Our DFT code, r²SCAN single point (24 atoms, 96 k-points): 16 s on 16 vCPUs (AMD EPYC).", "Our DFT code, r²SCAN single point with band energies, 2 runs (24 atoms, 36 k-points): 29 s (bands at 37 k-points) and 53 s (bands at 55 k-points) on 16 vCPUs (AMD EPYC).", "Our DFT code, r²SCAN single point with band energies, 2 runs (24 atoms): 40 s (36 k-points, bands at 6 k-points) and 63 s (45 k-points, bands at 4 k-points) on 4 vCPUs.", "Our DFT code, HSE06 single point with band energies (24 atoms, 36 k-points, bands at 3 k-points): 8.3 min on 32 vCPUs (Intel Xeon).", "Our DFT code, r²SCAN DFPT Γ-point phonons, permittivity and Born charges with their ground state (24 atoms, 45 k-points, further k-points of its own for the field's response): 7.8 min on 16 vCPUs (Intel Xeon).", "pydefect, finite-size charge corrections, 16 runs: 2 to 3 s each on 4 vCPUs (AMD EPYC), summing to 37 s.", "Its runs, timed or not, include those on the perfect crystal, and any on an element, but not those behind its hull of competing phases."]}}